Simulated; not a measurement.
{"formula": "Ag2CuHgF6", "space_group": "P2_1/c", "property": "orbital make-up of the electronic states", "method": {"name": "r²SCAN+U (U = 3 eV on Cu), with Löwdin's projections of the states", "program": "our DFT code", "known_error": "In our tests on eleven compounds of Cr to Ni, VASP's U, which acts on other orbitals than our DFT code's, gave the d states 1 to 9 points more of the valence edge, in one made the lowest empty state another band's, and moved the d states' centre up by up to 0.4 eV and the anion's p down by up to 0.6 in the five where those were compared, while another choice of orbitals often changes a share by 10 to 60% of itself."}, "notes": ["Our DFT code projects the states on free atoms' orbitals, made orthogonal by Löwdin's method, and our own script averages over energy, so counts and shares are approximate.", "A shell's centre is the mean energy of the middle 80% of its filled states, over all its element's atoms, and its marks are the means around their 10% and 90% points. Its count includes its share of the bonds, so a formally empty shell has one too.", "What a shell has below the lowest energy that is counted, as in the 2s bands of N, O and F, is left out, so its count can be short.", "Energies are from the valence-band top, and states are counted down to −12 eV, or −17 for Hg 5d. A shell may have gaps between its marks, so its centre is a mean and needn't be a level. Weight in a distant band can pull a mark far out, and the centre too.", "The U lowers the filled states of the shell that it acts on and raises the empty ones, so these figures depend on its size.", "The shares of the highest filled and the lowest empty state are means over any states that are degenerate with them. Those within 0.3 eV can differ, since a flatter band nearby can outweigh that state.", "These states are calculated without spin–orbit coupling, which would split Hg 5d.", "The remaining notes are on the crystal's structure and ground state.", "In our tests on five chlorides and bromides, the gap in r²SCAN with a U was up to 1.5 eV too narrow. We have tested no fluoride, whose gap may be several eV too narrow.", "r²SCAN+U can choose the wrong magnetic order, or give one to a crystal that really has none.", "Where Cu is beyond divalent, the gap and the moments can be false: r²SCAN with a U gave both to LaCuO₃, whose films are paramagnetic metals (Wang et al., arXiv:2504.07369, 2025)."], "caution": "Some of these results are doubtful; see the notes after them.", "values": {"filled_shells": {"Ag 4d": {"electrons_per_atom": 9.9, "centre_eV": -0.72, "lower_mark_eV": -2.4, "upper_mark_eV": -0.2}, "Cu 3d": {"electrons_per_atom": 9.1, "centre_eV": -3.44, "lower_mark_eV": -5.8, "upper_mark_eV": -1.6}, "Hg 5d": {"electrons_per_atom": 9.9, "centre_eV": -5.12, "lower_mark_eV": -6.5, "upper_mark_eV": -2.5}, "F 2p": {"electrons_per_atom": 5.7, "centre_eV": -3.78, "lower_mark_eV": -5.8, "upper_mark_eV": -1.6}}, "shares_within_0.3_eV_of_the_valence_band_top_percent": {"Ag 4d": 78, "F 2p": 19, "Cu 3d": 1, "the rest": 1}, "shares_within_0.3_eV_of_the_conduction_band_bottom_percent": {"F 2p": 12, "Hg 5d": 3, "Ag 4d": 1, "Cu 3d": 1, "the rest": 82}, "shares_of_the_highest_filled_state_percent": {"Ag 4d": 75, "F 2p": 23, "Cu 3d": 1, "the rest": 1}, "shares_of_the_lowest_empty_state_percent": {"F 2p": 9, "Hg 5d": 4, "Ag 4d": 2, "Cu 3d": 1, "the rest": 84}, "other_spins_edge_below_the_valence_band_top_eV": 0.01, "other_spins_edge_above_the_conduction_band_bottom_eV": 0.04, "top_and_bottom_have_opposite_spins": true}, "structure": {"cell": {"a": 5.749, "b": 5.924, "c": 10.041, "beta": 124.88}, "sites": [["Ag", "4e", 0.2671, 0.061, 0.7479], ["Cu", "2a", 0, 0, 0], ["Hg", "2d", 0.5, 0, 0.5], ["F", "4e", 0.1003, 0.0556, 0.2162], ["F", "4e", 0.2313, 0.7328, 0.0717], ["F", "4e", 0.3787, 0.2032, 0.0612]], "relaxed_in": "r²SCAN+U (U = 3 eV on Cu)", "starting_structure": "a calculated one from the Alexandria database"}, "ground_state": {"method": "r²SCAN+U", "program": "our DFT code", "energy_above_hull_meV_per_atom": 27, "magnetic_order": "ferromagnetic", "kind_of_order_is_decided_in_this_method": false}, "notes_on_the_results": {"notes": ["The rest of the states lies in shells that aren't named, such as most elements' outer s, or in no orbital, as between the atoms. At the conduction-band bottom it is so large that the named shells are a poor description. Most metals' empty p shells aren't projected on, so their neighbours' counts and shares take in part of that weight.", "The remaining notes are on the crystal's structure and ground state.", "The magnetic order is undecided, since the lowest states are too close to rank with confidence.", "The electrons with a U may settle in several states, and this is the lowest that a search found in this cell."]}, "run_times": {"this_property": ["Our DFT code, r²SCAN+U single point with density of states (20 atoms, 75 k-points, 700-point k-mesh for the density of states, spin-polarised): 1.8 min on 16 vCPUs (Intel Xeon)."]}}